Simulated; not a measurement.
{"formula": "Sr2Ru3O8", "space_group": "C2/m", "property": "phonon spectrum", "method": {"name": "harmonic phonons by finite displacements in r²SCAN", "program": "The DFT code for the forces and phonopy 4.13 for the interpolation, with our own scripts for the force constants and sums", "known_error": "In our tests of r²SCAN on magnetic insulators, mostly with a U, the highest optical frequency at Γ, without any longitudinal shift, was typically 1% from the measured one and at worst 35% (17 crystals), and the entropy, which lacks the spins' part, up to 22% too low (4)."}, "notes": ["The force constants are from frozen waves at 8 distinct wavevectors, on a superlattice that is at least 10 Å across. One further wave was calculated apart, and the interpolation doesn't use it.", "Its magnetic state has less symmetry than its space group, as has any distortion that comes with it, which can split modes, and where it makes two kinds of one named point, the softer is listed.", "The LO–TO splitting is from Born charges and ε∞ found by perturbation theory with PBEsol+U, on the crystal as relaxed in PBEsol+U, with a U of 3.5 eV on Ru, so the longitudinal modes and the highest frequency are less sure than the rest.", "The optical frequencies at Γ are without the shift of the longitudinal modes.", "The sums over the modes are given whether or not the crystal survives to each temperature, and leave out anharmonicity, thermal expansion and the spins' part.", "An instability between the calculated wavevectors could be missed, as could a weak one to a uniform strain.", "The Debye temperature is that of a Debye spectrum with the same mean frequency, and can lie far from the usual one, which rests on the sound waves.", "Wavevectors q are in the reciprocal axes of the conventional cell.", "The remaining notes are on the crystal's structure and ground state.", "r²SCAN can choose the wrong magnetic order, or give one to a crystal that really has none."], "caution": "Some of these results are doubtful; see the notes after them.", "structure": {"cell": {"a": 11.507, "b": 6.345, "c": 5.272, "beta": 110.9}, "sites": [["Sr", "4i", 0.2804, 0, 0.8296], ["Ru", "2a", 0, 0, 0], ["Ru", "4h", 0, 0.2569, 0.5], ["O", "4i", 0.0929, 0, 0.4059], ["O", "4i", 0.3993, 0, 0.529], ["O", "8j", 0.0982, 0.2154, 0.8869]], "relaxed_in": "r²SCAN", "starting_structure": "a calculated one, made by putting other elements into a structure from the Materials Project or the Crystallography Open Database and relaxing it with the learned potential PET-OMat"}, "values": {"has_imaginary_modes": false, "highest_frequency_cm-1": 652, "optical_frequencies_at_gamma_cm-1": [111, 126, 133, 139, 140, 146, 158, 184, 192, 212, 237, 250, 251, 265, 300, 315, 328, 370, 384, 393, 414, 423, 433, 470, 479, 500, 502, 520, 521, 528, 543, 547, 551, 559, 605, 620], "highest_longitudinal_frequency_at_gamma_cm-1": 652, "frequencies_at_zone_boundary_cm-1": {"q = (1, 0, 0)": [55, 67, 78, 92, 114, 117, 128, 148, 155, 174, 178, 189, 218, 241, 248, 249, 257, 302, 322, 328, 373, 389, 391, 407, 434, 435, 473, 473, 488, 503, 519, 529, 538, 549, 555, 560, 605, 622, 626], "q = (1/2, 1/2, 1/2)": [59, 94, 112, 117, 122, 131, 139, 141, 152, 163, 176, 193, 209, 244, 256, 261, 286, 287, 336, 350, 356, 410, 411, 422, 430, 446, 456, 491, 496, 510, 522, 527, 540, 540, 556, 571, 594, 606, 608], "q = (1, 0, 1/2)": [60, 82, 85, 102, 121, 125, 132, 136, 156, 168, 189, 197, 215, 243, 248, 256, 306, 309, 313, 333, 368, 370, 402, 416, 426, 438, 440, 502, 504, 507, 520, 534, 542, 546, 559, 581, 582, 612, 630], "q = (1/2, 1/2, 0)": [66, 70, 72, 93, 125, 131, 136, 137, 160, 164, 189, 195, 198, 226, 229, 262, 263, 295, 327, 345, 361, 371, 404, 414, 421, 444, 464, 490, 503, 514, 525, 532, 543, 545, 564, 566, 589, 611, 615], "q = (0, 0, 1/2)": [88, 91, 97, 110, 121, 123, 132, 146, 152, 157, 187, 190, 219, 243, 257, 267, 306, 308, 315, 329, 362, 370, 411, 420, 427, 438, 439, 504, 512, 515, 517, 526, 537, 545, 557, 577, 580, 608, 625]}, "dispersion_cm-1": {"(ζ, 0, 0)": {"ζ = 0": [0, 0, 0, 111, 126, 133, 139, 140, 146, 166, 192, 212, 221, 237, 251, 251, 265, 306, 315, 328, 374, 384, 393, 419, 423, 433, 470, 479, 502, 519, 520, 521, 528, 544, 547, 559, 605, 617, 620], "ζ = 1/2*": [29, 45, 76, 96, 112, 128, 135, 143, 144, 170, 182, 211, 216, 240, 248, 251, 260, 303, 319, 328, 373, 387, 392, 411, 430, 434, 471, 476, 495, 509, 519, 527, 534, 546, 552, 559, 605, 619, 624], "ζ = 1": [55, 67, 78, 92, 114, 117, 128, 148, 155, 174, 178, 189, 218, 241, 248, 249, 257, 302, 322, 328, 373, 389, 391, 407, 434, 435, 473, 473, 488, 503, 519, 529, 538, 549, 555, 560, 605, 622, 626]}, "(0, ζ, 0)": {"ζ = 0": [0, 0, 0, 111, 129, 133, 139, 140, 146, 158, 184, 192, 214, 237, 250, 251, 265, 300, 320, 328, 370, 384, 393, 414, 423, 433, 479, 500, 502, 513, 520, 528, 543, 547, 551, 553, 605, 620, 628], "ζ = 1/2*": [39, 73, 85, 99, 118, 127, 136, 148, 153, 173, 185, 189, 201, 225, 229, 261, 264, 295, 327, 345, 361, 371, 405, 414, 420, 444, 463, 491, 504, 516, 526, 529, 540, 545, 561, 571, 587, 610, 616], "ζ = 1": [55, 67, 78, 92, 114, 117, 128, 148, 155, 174, 178, 189, 218, 241, 248, 249, 257, 302, 322, 328, 373, 389, 391, 407, 434, 435, 473, 473, 488, 503, 519, 529, 538, 549, 555, 560, 605, 622, 626]}, "(0, 0, ζ)": {"ζ = 0": [0, 0, 0, 111, 126, 133, 140, 140, 146, 158, 192, 193, 212, 237, 250, 251, 265, 315, 316, 328, 373, 384, 393, 416, 423, 433, 470, 483, 502, 520, 521, 528, 543, 547, 551, 559, 605, 620, 652], "ζ = 1/4*": [43, 45, 84, 113, 127, 137, 139, 144, 152, 162, 177, 181, 233, 239, 260, 261, 268, 308, 315, 329, 368, 377, 402, 414, 431, 432, 455, 494, 505, 517, 518, 528, 536, 548, 559, 565, 605, 609, 640], "ζ = 1/2": [88, 91, 97, 110, 121, 123, 132, 146, 152, 157, 187, 190, 219, 243, 257, 267, 306, 308, 315, 329, 362, 370, 411, 420, 427, 438, 439, 504, 512, 515, 517, 526, 537, 545, 557, 577, 580, 608, 625]}}, "density_of_states": {"bin_width_cm-1": 40, "percent_of_modes": [1, 4, 7, 12, 7, 5, 7, 5, 5, 5, 9, 3, 8, 11, 5, 6, 0]}, "mean_frequency_cm-1": 339, "mean_frequency_by_element_cm-1": {"Sr": 142, "Ru": 242, "O": 425}, "debye_temperature_of_the_mean_frequency_K": 651, "widest_gap_cm-1": 0, "zero_point_energy_meV_per_atom": 63.1, "vibrational_free_energy_meV_per_atom": {"50 K": 63, "100 K": 61, "200 K": 51, "298 K": 34, "600 K": -55, "1000 K": -230}, "vibrational_entropy_J_per_K_mol_atoms": {"50 K": 1.5, "100 K": 5.2, "200 K": 13.3, "298 K": 20.3, "600 K": 35.5, "1000 K": 47.7}, "isochoric_heat_capacity_J_per_K_mol_atoms": {"50 K": 3.1, "100 K": 8.0, "200 K": 15.5, "298 K": 19.5, "600 K": 23.3, "1000 K": 24.3}, "isochoric_specific_heat_at_298_K_J_per_g_K": 0.418, "mean_on_site_force_constant_N_per_m": {"Sr": 121, "Ru": 468, "O": 190}, "rms_displacement_along_one_axis_at_298_K_Å": null, "rms_displacement_along_one_axis_at_0_K_Å": null, "rms_displacement_by_axis_at_298_K_Å": null}, "ground_state": {"method": "r²SCAN", "program": "dft", "energy_above_hull_meV_per_atom": 39, "magnetic_order": "antiferromagnetic"}, "notes_on_the_results": {"notes": ["No mode is imaginary at the wavevectors that were calculated. Between them the interpolation dips to 22i cm⁻¹ in a few modes, which is probably its own error. Calculated directly at q = (0, 1/4, 1/8), where it gave 20i, the lowest mode is 33 cm⁻¹. At its other dips, calculated directly, the lowest mode is 17 cm⁻¹ at q = (1/3, 0, −1/6).", "The zone's boundary is listed only where a wave doubles the cell. The softest mode there has 71% of its kinetic energy on Ru and 25% on O, and moves the atoms mostly along b.", "The spectrum has no gap wider than 6 cm⁻¹.", "The displacements are unsettled and may be far off, and the sums at 50 to 200 K are less sure than the rest, since they rest on the longest waves, which the interpolation makes too soft.", "The forces are those of its calculated antiferromagnetic order at 0 K.", "The dispersion's lines are in the reciprocal axes of the conventional cell, and run from Γ up to the wave that doubles the primitive cell. A point with * is interpolated, which is least sure for the lowest branches, and can make a real mode imaginary. At ζ = 0 the longitudinal modes have their shift for that direction. The moments make some equivalent directions unlike. Each line is only one of those, and its indices don't say which. Here the interpolation may well make the lowest modes too soft.", "The remaining notes are on the crystal's structure and ground state.", "Without a U, the gap in r²SCAN of a compound with moments on an open d shell can be several times too narrow.", "The ground state leaves out spin–orbit coupling, which is strong on Ru, and can change or remove the moments, and with them the order and any gap."]}, "run_times": {"this_property": ["r²SCAN single point, 192 runs (spin-polarised): from 82 s (26 atoms, 192 k-points) to 8.1 min (52 atoms, 96 k-points) on 16 vCPUs, summing to 13 h.", "r²SCAN single point, 40 runs (spin-polarised): from 9.6 min (156 atoms, 30 k-points) to 51 min (208 atoms, 24 k-points) on 32 vCPUs, summing to 13 h.", "PBEsol+U single point, 3 runs (26 atoms, spin-polarised): from 9 s (30 k-points) to 31 s (126 k-points) on 16 vCPUs (AMD EPYC), summing to 54 s.", "PBEsol+U search for the lowest filling of the orbitals (26 atoms, 12 k-points, spin-polarised, light settings): 2.6 min on 4 vCPUs (AMD EPYC).", "PBEsol+U relaxation (26 atoms, 30 k-points, spin-polarised, 6 steps): 16 s on 16 vCPUs (AMD EPYC).", "PBEsol+U single point with band energies, 2 runs (26 atoms, 126 k-points, spin-polarised): 40 s (bands at 60 k-points) and 43 s (bands at 135 k-points) on 16 vCPUs (AMD EPYC).", "PBEsol+U DFPT permittivity and Born charges with their ground state (26 atoms, 72 k-points, 144-point k-mesh for the field's response in a reduced basis, spin-polarised): 6.1 min on 32 vCPUs (AMD EPYC).", "phonopy, phonon spectrum and thermal properties from given force constants (13 atoms): 23 s on 4 vCPUs (Intel Xeon).", "phonopy, phonon density of states from given force constants (13 atoms): 4 s on 4 vCPUs (AMD EPYC).", "phonopy, phonon dispersion from given force constants (13 atoms): 2 s on 4 vCPUs (AMD EPYC).", "Together these used 622 vCPU-hours."]}}